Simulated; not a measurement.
{"formula": "As2Te0.722Se2.278", "space_group": "C2/m", "property": "random alloy", "of": {"alloy": "As2(Te1-xSex)3", "x": 0.759}, "method": {"name": "r²SCAN+rVV10 on a special quasirandom cell of 90 atoms, at 0 K and without the entropy of mixing; the gap is HSE06's without spin–orbit coupling, self-consistent on one k-point, plus what a dense mesh adds in the end members, and with degenerate band edges averaged", "program": "The DFT code, and icet 4.0 for the arrangement", "known_error": "In our tests on 27 semiconductors to which it gave under 1 eV, HSE06 missed the measured gap by 0.2 eV on average; in 15 alloys, mostly of tetrahedral semiconductors, its bowing was 0.2 eV off on average."}, "notes": ["A point with no name holds a band edge of an end member, and in the alloy may lie on a valley's slope.", "The gap with spin–orbit coupling is HSE06's, less the 0.02 eV that the coupling takes from the end members' gaps in r²SCAN+rVV10, in proportion.", "The distances are means over each shared site's 3 nearest atoms.", "Te is spread evenly over 3 kinds of site, though real atoms may prefer one.", "The formation energy is relative to grey As, trigonal Se and trigonal Te.", "Coordinates of k are in the reciprocal axes of the conventional cell."], "structure": {"cell": {"a": 13.945, "b": 3.801, "c": 9.685, "beta": 94.28}, "sites": [["As", "4i", 0.116, 0, 0.4333], ["As", "4i", 0.2946, 0, 0.8615], [{"Te": 0.241, "Se": 0.759}, "4i", 0.1309, 0, 0.9689], [{"Te": 0.241, "Se": 0.759}, "4i", 0.2746, 0, 0.3339], [{"Te": 0.241, "Se": 0.759}, "4i", 0.4653, 0, 0.7103]], "relaxed_in": "r²SCAN+rVV10", "starting_structure": "one between the relaxed As2Te3 and As2Se3, both begun in the structure of As2Te3, which is a measured one from the Crystallography Open Database"}, "values": {"band_gap_eV": 0.94, "band_gap_with_spin_orbit_eV": 0.92, "gap_type": "indirect", "valence_top_at": "near k = (1, 0.19, 0)", "conduction_bottom_at": "zone-boundary point k = (1, 0, −0.5)", "least_direct_gap_eV": 1.08, "gaps_to_the_conduction_edge_at_other_points_eV": {"near k = (0.62, 0, −0.49)": 0.97, "near k = (0.03, 0, 0.31)": 0.99, "near k = (0.26, 0, −0.47)": 1.0, "zone-boundary point k = (1, 0, 0)": 1.14}, "bowing_at_this_x_eV": 0.33, "end_members_gaps_in_this_structure_eV": {"As2Te3": 0.76, "As2Se3": 1.07}, "mixing_energy_meV_per_atom": 7.4, "interaction_parameter_eV_per_shared_site": 0.068, "formation_energy_eV_per_atom": -0.087, "density_g_per_cm3": 5.47, "volume_Å3_per_atom": 25.59, "volume_above_vegards_law_percent": 0.9, "mean_nearest_neighbour_distances_Å": {"As–Te": 2.79, "As–Se": 2.63}}, "ground_state": {"method": "r²SCAN+rVV10", "program": "dft", "energy_above_hull_meV_per_atom": 18}, "notes_on_the_results": {"notes": ["Among measured and predicted phases the hull is of As2Se3 (P2_1/c) and As2Te3 (C2/m), and lies 11 meV per atom below the end members in this structure, from which the mixing energy is taken.", "The structure is the supercell's average, in As2Te3's symmetry, and the atoms lie up to 0.23 Å from its sites. A learned potential took the relaxation's first steps, and DFT finished it."]}, "run_times": {"this_property": ["r²SCAN+rVV10 single point, 3 runs (10 atoms): from 8 s (36 k-points, spin-polarised) to 34 s (40 k-points, spin-polarised) on 4 vCPUs, summing to 59 s.", "r²SCAN+rVV10 relaxation, 2 runs (10 atoms): 13 s (120 k-points, 6 steps) and 37 s (81 k-points, 10 steps) on 16 vCPUs (AMD EPYC).", "r²SCAN+rVV10 relaxation (10 atoms, 40 k-points, 7 steps): 20 s on 4 vCPUs (Intel Xeon Gold 6455B).", "r²SCAN+rVV10 single point with band energies, 4 runs (10 atoms, 96 k-points): from 14 s (bands at 26 k-points) to 33 s (bands at 70 k-points) on 4 vCPUs, summing to 92 s.", "r²SCAN+rVV10+SOC single point with band energies, 2 runs (10 atoms, 48 k-points): 3 s (bands at 14 k-points) and 4 s (with a search for the band edges over many further k-points) on one H100 GPU.", "The learned potential PET-MAD, first guess at the structure, which DFT may not use (10 atoms): 13 s on 4 vCPUs (AMD EPYC).", "r²SCAN+rVV10 single point, 4 runs (10 atoms): from 12 s (72 k-points) to 20 s (40 k-points, spin-polarised) on 4 vCPUs (AMD EPYC), summing to 65 s.", "r²SCAN+rVV10 relaxation, 5 runs: from 9 s (10 atoms, 160 k-points, 2 steps) to 5.0 min (90 atoms, 2×2×2 k-mesh, 9 steps) on 16 vCPUs (AMD EPYC), summing to 6.0 min.", "r²SCAN+rVV10 single point with band energies, 4 runs: from 6 s (10 atoms, 108 k-points, bands at 35 k-points) to 2.5 min (90 atoms, 1 k-point, bands at 11 k-points) on 16 vCPUs, summing to 2.9 min.", "r²SCAN+rVV10 single point with band energies, 2 runs (10 atoms, 9 k-points, bands at 9 k-points): 8 to 9 s each on 4 vCPUs (AMD EPYC).", "The learned potential PET-MAD, relaxations of the shaken end members, with the choice of their supercell (90 atoms): 55 s on 4 vCPUs (AMD EPYC).", "HSE06 single point with band energies, 4 runs (10 atoms, bands at 9 k-points): from 33 s (60 k-points) to 44 s (9 k-points) on 16 vCPUs (AMD EPYC), summing to 2.7 min.", "icet and the learned potential PET-MAD, search for a special quasirandom structure, and its relaxation to start DFT from (90 atoms): 62 s on 4 vCPUs (Intel Xeon).", "r²SCAN+rVV10+SOC single point with band energies, 2 runs (10 atoms, 9 k-points, bands at 9 k-points): 10 s each on 16 vCPUs (AMD EPYC).", "HSE06 single point with unfolded bands (90 atoms, 1 k-point, bands at 8 k-points): 99 min on 32 vCPUs (AMD EPYC).", "Together these used 57 vCPU-hours and 7 s of an H100.", "Of these, the runs added for a random alloy's supercell (methods run: r²SCAN+rVV10, a learned potential, HSE06, r²SCAN+rVV10+SOC) used 57 vCPU-hours.", "A calculation may also rest on runs that weren't added for it.", "Its runs, timed or not, include those on its pure end members."]}}